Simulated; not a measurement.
{"formula": "Y5ScMg4", "space_group": "P4/mmm", "property": "a calculation that gave no result", "of": {"calculation": "the spins' linear response", "settings": {"transition": "Néel", "functional": "r2SCAN"}}, "method": {"name": "the spins' linear response, for the crystal as relaxed in r²SCAN", "program": "dft"}, "notes": ["The remaining notes are on the crystal's structure and ground state.", "r²SCAN can give a metal moments that are too large, or that the real one lacks, and can choose the wrong order."], "structure": {"cell": {"a": 3.753, "c": 19.921}, "sites": [["Y", "1a", 0, 0, 0], ["Y", "2g", 0, 0, 0.1957], ["Y", "2g", 0, 0, 0.3947], ["Sc", "1d", 0.5, 0.5, 0.5], ["Mg", "2h", 0.5, 0.5, 0.0982], ["Mg", "2h", 0.5, 0.5, 0.2949]], "relaxed_in": "r²SCAN", "starting_structure": "a calculated one from the Alexandria database"}, "ground_state": {"method": "r²SCAN", "program": "dft", "energy_above_hull_meV_per_atom": 21, "magnetic_order": "antiferromagnetic"}, "notes_on_the_results": {"notes": ["The calculation in r²SCAN gave no ordering temperature. The response couldn't be completed, as happens where a moment dies on the finer mesh or the state is unstable, so there are no values."]}, "run_times": {"this_calculation": ["r²SCAN single point (20 atoms, 49 k-points, spin-polarised, light settings): 29 s on 4 vCPUs (AMD EPYC).", "r²SCAN single point with exchange couplings, stopped by an error (20 atoms, 196 k-points, spin-polarised): 11 min on 16 vCPUs (AMD EPYC).", "Together these used 3.0 vCPU-hours."]}}